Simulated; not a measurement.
{"formula": "Ti2RhPd9", "space_group": "P4/mmm", "property": "altermagnetism and spin splitting", "method": {"name": "r²SCAN", "program": "dft", "known_error": "Its classing of a given order agreed with a second analysis for all 137 antiferromagnets in our tests, so it is as sure as the calculated order and structure."}, "notes": ["In the calculated order, spins are opposed in half of the Rh–Rh pairs at 3.90 Å and in all at 5.51 Å. The real crystal's pattern can be another.", "The remaining notes are on the crystal's structure and ground state.", "r²SCAN can give a metal moments that are too large, or that the real one lacks, and can choose the wrong order."], "caution": "The crystal's structure or ground state is in some doubt; see the notes after the results.", "structure": {"cell": {"a": 3.898, "c": 11.666}, "sites": [["Ti", "2g", 0, 0, 0.3294], ["Rh", "1a", 0, 0, 0], ["Pd", "1c", 0.5, 0.5, 0], ["Pd", "2e", 0, 0.5, 0.5], ["Pd", "2h", 0.5, 0.5, 0.3353], ["Pd", "4i", 0, 0.5, 0.1716]], "relaxed_in": "r²SCAN", "starting_structure": "a calculated one from the Alexandria database"}, "values": {"is_altermagnet": false, "largest_spin_moment_within_a_sphere_μB": 1.03}, "ground_state": {"method": "r²SCAN", "program": "dft", "energy_above_hull_meV_per_atom": 73, "magnetic_order": "antiferromagnetic"}, "notes_on_the_results": {"notes": ["It isn't an altermagnet, since a translation takes one spin's atoms to the other's, which makes the two spins' bands the same at every k-point. None of the orders that were searched is one.", "The remaining notes are on the crystal's structure and ground state.", "The ground state leaves out spin–orbit coupling, which is strong on Rh, and can change or remove the moments, and with them the order and any gap."]}}